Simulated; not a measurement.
{"formula": "Rb2W3O9(TeO3)", "space_group": "P31c", "property": "electric field gradients and quadrupole couplings", "method": {"name": "r²SCAN", "program": "dft", "known_error": "In our tests on 74 crystals, 83 quadrupole couplings of various elements lay typically 10% from the measured ones, and within 25% four times in five, though small ones can be far off."}, "notes": ["The gradients are for atoms at rest. Vzz is the tensor's principal value of largest size. A coupling is the size of eQVzz/h, for the isotope's tabulated quadrupole moment Q (Stone, IAEA, INDC(NDS)-0833, 2021). A site's number counts its element's sites in the structure's order.", "Spin–orbit coupling is left out, which can move the gradients at and beside W and Te. In our tests it moved some heavy elements' by next to nothing, and Bi's in Bi₂Se₃ by over half.", "We haven't compared a gradient at W with measurement, so the known error doesn't cover it.", "The remaining notes are on the crystal's structure and ground state.", "In a wide-gap oxide of Ti, V, Nb, Ta, Mo or W, the gap in r²SCAN is typically 0 to 15% below the measured edge of absorption, by our tests.", "With spin–orbit coupling a gap in r²SCAN is usually too narrow, so it needn't be nearer the real one than the gap without."], "caution": "Some of these results are doubtful; see the notes after them.", "structure": {"cell": {"a": 7.315, "c": 12.216}, "sites": [["Rb", "2b", "1/3", "2/3", 0], ["Rb", "2b", "1/3", "2/3", 0.3826], ["W", "6c", 0.1452, 0.339, 0.7137], ["Te", "2a", 0, 0, 0.4549], ["O", "6c", 0.0881, 0.5487, 0.7534], ["O", "6c", 0.1273, 0.248, 0.2033], ["O", "6c", 0.1322, 0.2616, 0.8811], ["O", "6c", 0.1941, 0.3932, 0.5743]], "relaxed_in": "r²SCAN", "starting_structure": "a measured one from the Crystallography Open Database"}, "values": {"sites": {"Rb1": {"Vzz_1e21_V_per_m2": 1.75, "asymmetry": 0.0, "Vzz_axis": "along c", "isotope": "87Rb", "quadrupole_coupling_size_MHz": 5.66, "highest_NQR_line_MHz": 2.83}, "Rb2": {"Vzz_1e21_V_per_m2": -2.64, "asymmetry": 0.0, "Vzz_axis": "along c", "isotope": "87Rb", "quadrupole_coupling_size_MHz": 8.52, "highest_NQR_line_MHz": 4.26}, "W": {"Vzz_1e21_V_per_m2": 15.6, "asymmetry": 0.44}, "Te": {"Vzz_1e21_V_per_m2": -50.1, "asymmetry": 0.0}, "O1": {"Vzz_1e21_V_per_m2": 3.71, "asymmetry": 0.96, "isotope": "17O", "quadrupole_coupling_size_MHz": 2.29, "highest_NQR_line_MHz": 0.611}, "O2": {"Vzz_1e21_V_per_m2": -4.28, "asymmetry": 0.68, "isotope": "17O", "quadrupole_coupling_size_MHz": 2.65, "highest_NQR_line_MHz": 0.74}, "O3": {"Vzz_1e21_V_per_m2": 10.6, "asymmetry": 0.21, "isotope": "17O", "quadrupole_coupling_size_MHz": 6.53, "highest_NQR_line_MHz": 1.94}, "O4": {"Vzz_1e21_V_per_m2": -3.32, "asymmetry": 0.31, "isotope": "17O", "quadrupole_coupling_size_MHz": 2.06, "highest_NQR_line_MHz": 0.606}}}, "ground_state": {"method": "r²SCAN", "program": "dft", "energy_above_hull_meV_per_atom": 0, "magnetic_order": "none"}, "notes_on_the_results": {"notes": ["Where the asymmetry is near 1, Vzz's sign and axis say little.", "The remaining notes are on the crystal's structure and ground state.", "The crystal's relaxation moved far from the starting structure.", "The ground state's band edges weren't searched for again with spin–orbit coupling, so its gap with that may be too wide."]}, "run_times": {"this_property": ["r²SCAN single point with electric field gradients (36 atoms, 75 k-points): 14 s on 16 vCPUs (AMD EPYC)."]}}